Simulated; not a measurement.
{"formula": "CdCr2O4", "space_group": "Fd-3m", "property": "relaxed structure and ground state", "method": {"name": "AM05", "program": "VASP 6.6.1", "in_general": "The crystal is relaxed with density functional theory in VASP, a plane-wave PAW code, using AM05, a GGA functional, with spin. DFT starts from a learned potential's guess (PET-MAD or PET-OMat) where that lies near the starting structure, and from the starting structure too where the guess goes far. A few collinear magnetic orders are tried wherever a moment survives, and the relaxation keeps the starting symmetry unless such an order lowers it. All this is at 0 K, for perfectly ordered crystals, without zero-point energy, spin–orbit coupling, a Hubbard U or long-range dispersion forces. VASP gives the energies, forces and stresses, and our own optimiser moves the atoms and the cell, with the stress corrected for the finite cutoff."}, "structure": {"origin_choice": 2, "cell": {"a": 8.564}, "sites": [["Cd", "8a", 0.125, 0.125, 0.125], ["Cr", "16d", 0.5, 0.5, 0.5], ["O", "32e", 0.2687, 0.2687, 0.2687]], "relaxed_in": "AM05", "starting_structure": "a measured one from the Crystallography Open Database", "before_relaxation": {"space_group": "Fd-3m", "origin_choice": 2, "cell": {"a": 8.596}, "sites": [["Cd", "8a", 0.125, 0.125, 0.125], ["Cr", "16d", 0.5, 0.5, 0.5], ["O", "32e", 0.2646, 0.2646, 0.2646]]}}, "values": {"volume_Å3_per_atom": 11.22, "density_g_per_cm3": 5.93, "band_gap_eV": 1.16, "least_direct_gap_eV": 1.28, "magnetic_order": "antiferromagnetic", "net_spin_moment_μB_per_formula_unit": 0.0, "largest_atomic_spin_moment_μB": 2.35}, "measured": ["Measured at an unlisted temperature: a = 8.596 Å (Raccah et al., Journal of Applied Physics, 1966; COD 9012052). The relaxed volume is 1.1% smaller. In the measured cell, the relaxed fractional coordinates put every atom within 0.07 Å of its measured place."], "notes_on_the_results": {"notes": ["Relaxed CdCr₂O₄: space group Fd-3m, 14 atoms in the primitive cell, 11.22 Å³ per atom, 5.93 g/cm³", "Neighbours: Cd has 4 O at 2.13 Å [CdO₄ tetrahedron]. Cr has 6 O at 1.99 Å [CrO₆ octahedron, angles 80 to 100°]. O has 3 Cr at 1.99 Å and 1 Cd at 2.13 Å. The shortest Cr–Cr distance is 3.03 Å, Cd–Cr 3.55 Å and Cd–Cd 3.71 Å.", "Elemental O couldn't be calculated in AM05, so there is no formation energy.", "Magnetism: antiferromagnetic, with no net moment. Spins are opposed in 2/3 of the Cr–Cr pairs at 3.03 Å. The spins form (210) layers 1.0 Å apart, two up and two down. The moments within atomic spheres, whose radii are about 0.4 of each atom's shortest bond and so grow with it, are Cr ±2.35 μB.", "This is the lowest state found from six collinear starts. On the structure relaxed from parallel spins, rougher runs with fewer k-points give the states these energies in meV per Cr, by the share of Cr–Cr pairs that are opposed: this order (2/3 at 3.03 Å and 1/3 at 5.26 Å), −9.7; 1/3 at 3.03 Å and 2/3 at 5.26 Å, −6.4; 2/3 at 3.03 Å and 2/3 at 5.26 Å, −3.2; half at 3.03 Å and half at 5.26 Å, −2.7; parallel, 0. With each relaxed and with the full k-points, this state lies 13.4 meV per Cr below parallel spins. The list leaves out the state without moments, which lies at +1324.", "This order strains the crystal by up to 0.6% and shifts atoms by up to 0.02 Å, which is averaged out in the structure above.", "Band gap (AM05): 1.16 eV, indirect. The least direct gap is 1.28 eV. That is in the zone of the magnetic cell, which is twice as large as the crystal's primitive cell and folds its bands."]}, "run_times": {"this_calculation": ["VASP, AM05 single point, 7 runs (14 atoms): from 30 s (4×4×4 k-mesh, light settings) to 86 s (4×4×4 k-mesh, spin-polarised, light settings) on 16 vCPUs, summing to 6.2 min.", "VASP, AM05 single point, 4 runs (28 atoms, spin-polarised): from 2.2 min to 3.4 min (both of those: 32 k-points, light settings) on 32 vCPUs, summing to 11 min.", "The learned potential PET-OMat, finite-difference Hessian to precondition DFT's relaxation, 3 runs: from 9 s (14 atoms) to 10 s (28 atoms) on 4 vCPUs (Intel Xeon), summing to 28 s.", "VASP, AM05 relaxation (14 atoms, 4×4×4 k-mesh, spin-polarised, 4 steps): 3.3 min on 16 vCPUs (AMD EPYC).", "VASP, AM05 relaxation, 2 runs (28 atoms, 3×3×3 k-mesh, spin-polarised, 4 steps): 4.5 to 5.0 min each on 32 vCPUs.", "VASP, AM05 single point with band energies (28 atoms, 64 k-points, bands at 99 k-points, spin-polarised): 18 min on 32 vCPUs (Intel Xeon).", "Together these used 23 vCPU-hours."]}}